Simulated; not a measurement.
{"series": "The residual resistivity of Co (hcp) with B between the sites", "what_changes": "their number", "about": "These values are gathered from the members' own records, and the series may have further members that aren't given here. A pair of members is compared in the methods that have both. The methods disagree on it if two put it in opposite orders, each by more than any stated margin, and it's otherwise too close to tell if one is within that margin. Signs are counted likewise. A percentage is null where the mean size is within the margin. Agreement between methods doesn't show that they're right.", "quantities": [{"quantity": "the residual resistivity, in µΩ·cm", "methods_and_checks": ["The Kubo–Greenwood formula on plane-wave DFT in VASP, with our own extrapolation from an added scattering rate η to none, in three random supercells of about 200 sites, with their atoms at rest after relaxations by a learned potential and then PBEsol. That potential alone chose the place between the sites. The cells' scatter leaves a value unsure by several per cent or more, in all the methods alike, so close members' order is unsure. We didn't calculate whether a crystal would hold so much disorder. We compared about 680 of our results with about 3 defects for each 100 sites, in PBEsol, with the dilute limit by another method and program, which they needn't match exactly. In hosts with ample carriers, about 530 defects with no spin gave a median of 0.99 times that limit, with four fifths between 0.78 and 1.22 times, and all between 0.3 and 2.5. Another 70 weak scatterers, whose limit is under 5 µΩ·cm, gave 0.8 to 2.3 times, and 34 that were run with spin 0.2 to 1.9. In semimetals and other hosts with few carriers, 46 gave 0.1 to 3.3 times. That leaves out the cases that we call unresolved and ten whose guests lay in another place, and no larger amount was compared. The functionals share these errors, so their spread is no bound on them. This method narrowly passed its lab check on crystals. r²SCAN (or PBEsol, for three with moments) was off by a factor of 1.32 on average, where our limit for passing is 1.35, against the measured residual resistivities of 21 crystals with 2 to 26% of vacancies or solutes. It gave 0.6 to 1.3 times the measured value, but 3.5 times for one nitride whose perfect crystal is unstable. It put in the right order all ten pairs that differ only in amount, and whose measured values differ by over 20%. None had interstitials or exchanged atoms, and none was of NiAl, TiN, Ru, Mo, Rh or Ir."], "members": [{"member": "3.1 for each 100 of all its sites", "note": "In PBEsol and LDA a higher range of η moves the value by over 20%. Its moments began parallel, and its electrons' spins never flip. Unaligned moments or spin–orbit coupling could raise the value. r²SCAN tends to overestimate metals' moments. The methods differ by over 30%.", "PBEsol": 9.7, "r²SCAN": 14.7, "LDA": 8.8}, {"member": "6.2 for each 100 of all its sites", "note": "Its moments began parallel, and its electrons' spins never flip. Unaligned moments or spin–orbit coupling could raise the value. r²SCAN tends to overestimate metals' moments. The methods differ by over 30%. In the relaxation up to 8 of a cell's atoms on sites moved by over 0.6 Å, so many of its defects may have changed their form, and the name says only how they began. A relaxation stopped early, with forces of up to 0.17 eV/Å and pressures of up to 0.0 GPa.", "PBEsol": 25.2, "r²SCAN": 34.7, "LDA": 23.8}, {"member": "12.0 for each 100 of all its sites", "note": "Its moments began parallel, and its electrons' spins never flip. Unaligned moments or spin–orbit coupling could raise the value. r²SCAN tends to overestimate metals' moments. The methods differ by over 30%. It rests on only 2 of the three cells. In the relaxation up to 17 of a cell's atoms on sites moved by over 0.6 Å, so many of its defects may have changed their form, and the name says only how they began. A cell changed its shape by 5%, which a film's surroundings might not allow.", "PBEsol": 48.9, "r²SCAN": 60.4, "LDA": 44.4}], "agreement": {"margin": 2.0, "all methods": {"on_each_member's_sign": {"agree": 3, "disagree": 0}, "on_each_pair's_order": {"agree": 3, "disagree": 0}}, "r²SCAN against PBEsol": {"on_each_member's_sign": {"agree": 3, "disagree": 0}, "on_each_pair's_order": {"agree": 3, "disagree": 0}, "mean_difference": 8.67, "mean_absolute_difference_as_percent_of_the_mean_size": 31.0, "mean_absolute_difference_in_changes_between_members_as_percent_of_their_mean_size": 16.6}, "LDA against PBEsol": {"on_each_member's_sign": {"agree": 3, "disagree": 0}, "on_each_pair's_order": {"agree": 3, "disagree": 0}, "mean_difference": -2.27, "mean_absolute_difference_as_percent_of_the_mean_size": 8.1, "mean_absolute_difference_in_changes_between_members_as_percent_of_their_mean_size": 9.2}}}]}